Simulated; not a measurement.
{"formula": "SrNp2N4", "space_group": "Cmcm", "property": "electric field gradients and quadrupole couplings", "method": {"name": "r²SCAN", "program": "dft", "known_error": "In our tests on 74 crystals, none a known magnet or with a U, 83 quadrupole couplings lay typically 10% from the measured ones, but small ones can be far off, and in four salts with nearly degenerate d orbitals Fe's Mössbauer splittings were mostly 1.6 to 3 times too large."}, "notes": ["The gradients are for atoms at rest. Vzz is the tensor's principal value of largest size. A coupling is the size of eQVzz/h, for the isotope's tabulated quadrupole moment Q (Stone, IAEA, INDC(NDS)-0833, 2021). A site's number counts its element's sites in the structure's order.", "Spin–orbit coupling is left out, which can move the gradients at and beside Np. In our tests it moved some heavy elements' by next to nothing, and Bi's in Bi₂Se₃ by over half.", "The gradients are those of the magnetic state, whose order, uneven filling of the orbitals or slight distortion can give a site a gradient or an asymmetry that the structure's symmetry forbids. Where it makes a site's atoms differ, the largest is given. An NQR line leaves out the hyperfine field of that order, which would split it.", "The remaining notes are on the crystal's structure and ground state.", "A partly filled 5f shell has several states in r²SCAN, and a calculation can end in one that is up to 0.1 eV per atom above the lowest, with another gap and another ranking of the magnetic orders.", "The ground state's moments on neptunium are the spins alone, without the orbital moments that spin–orbit coupling brings. The real moments on neptunium, and their order, may be quite different, or they may vanish.", "r²SCAN puts the filled 5f levels of neptunium too high and the empty ones too low, so the real gap may be much wider than r²SCAN's.", "The ground state's two gaps alone don't show whether spin–orbit coupling has inverted the bands.", "With spin–orbit coupling a gap in r²SCAN is usually too narrow, unless the bands are inverted, so it needn't be nearer the real one than the gap without.", "r²SCAN can choose the wrong magnetic order, or give one to a crystal that really has none."], "structure": {"cell": {"a": 3.51, "b": 11.569, "c": 10.614}, "sites": [["Sr", "4c", 0, 0.1009, 0.25], ["Np", "8f", 0, 0.3652, 0.0674], ["N", "4a", 0, 0, 0], ["N", "4c", 0, 0.4346, 0.25], ["N", "8f", 0, 0.2742, 0.5957]], "relaxed_in": "r²SCAN", "starting_structure": "a calculated one from the Open Quantum Materials Database"}, "values": {"sites": {"Sr": {"Vzz_1e21_V_per_m2": 0.74, "asymmetry": 0.71, "isotope": "87Sr", "quadrupole_coupling_size_MHz": 5.43, "highest_NQR_line_MHz": 0.867}, "Np": {"Vzz_1e21_V_per_m2": null}, "N1": {"Vzz_1e21_V_per_m2": 0.84, "asymmetry": 0.59, "Vzz_axis": "at 84° to its shortest bond (to Np)", "isotope": "14N", "quadrupole_coupling_size_MHz": 0.414, "highest_NQR_line_MHz": 0.371}, "N2": {"Vzz_1e21_V_per_m2": 0.62, "asymmetry": 0.41, "Vzz_axis": "along c", "isotope": "14N", "quadrupole_coupling_size_MHz": 0.306, "highest_NQR_line_MHz": 0.261}, "N3": {"Vzz_1e21_V_per_m2": -0.52, "asymmetry": 0.7, "Vzz_axis": "towards a neighbouring Np", "isotope": "14N", "quadrupole_coupling_size_MHz": 0.256, "highest_NQR_line_MHz": 0.237}}}, "ground_state": {"method": "r²SCAN", "program": "dft", "energy_above_hull_meV_per_atom": 0, "magnetic_order": "antiferromagnetic"}, "notes_on_the_results": {"notes": ["In 10²¹ V/m², Vzz comes out as +26.1 (asymmetry 0.03) at Np. That isn't given as a value, since the f shell may be partly filled, and this calculation can't be relied on for which of its orbitals are filled.", "By Löwdin's projections, N1's p orbital along the axis of Vzz holds 1.36 electrons, and the two across it 1.34 each on average; N2's p orbital along the axis of Vzz holds 1.22 electrons, and the two across it 1.35 each on average; N3's p orbital along the axis of Vzz holds 1.27 electrons, and the two across it 1.32 each on average. These counts move charge from anions to cations, so they compare only between sites with like neighbours, and to about 0.03 electron. In our tests an imbalance of under 0.2 electron followed the gradient poorly."]}, "run_times": {"this_property": ["r²SCAN single point with electric field gradients (28 atoms, 96 k-points, spin-polarised): 9.2 min on 16 vCPUs (Intel Xeon).", "r²SCAN single point (28 atoms, 96 k-points, spin-polarised): 3.2 min on 16 vCPUs (Intel Xeon).", "Together these used 3.3 vCPU-hours."]}}